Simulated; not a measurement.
{"formula": "TaRu2", "space_group": "Cmmm", "property": "optical response and colour of a metal", "method": {"name": "r²SCAN", "program": "dft", "known_error": "In our tests on 21 metals, its reflectance near 633 nm missed the measured one by 4 percentage points in the median, but by 19 to 28 in copper, TiN and AuAl₂, and in an earlier test by 38 in VN."}, "notes": ["The spectrum is that of independent particles, without local fields or spin–orbit coupling. The free electrons' damping isn't calculated, but taken as 0.1 eV. The transitions between bands are smeared by 0.1 eV, and their lifetimes, which would smooth peaks and dips, are left out.", "A reflectance is a flat surface's at normal incidence, and the colour is that of its mirror reflection in daylight. They and ε are means over polarisations. The film is free-standing and has that mean ε, and the sunlight is AM1.5G. The sphere is far smaller than the wavelength, and a value for a range is a mean over photon energy. The dip is the lowest clear local minimum from 390 to 750 nm, and its place is only rough.", "The lowest plasmon is taken as the first energy at which ε₁ rises through zero with an ε₂ under 2, or under 5 if that zero is sharp. The strongest peak of energy loss can lie far higher. Over 8 eV ε₁ often grazes zero, so the plasmon can be many eV wide, and another zero could have counted. Its energy hasn't been tested against measurement."], "values": {"unscreened_plasma_energy_of_free_electrons_eV": 6.36, "least_unscreened_plasma_energy_over_polarisations_eV": 4.77, "polarisation_of_plasmon_and_onset": "along a", "lowest_plasmon_eV": 10.63, "interband_onset_eV": null, "reflectance_percent": {"450 nm": 58, "550 nm": 57, "633 nm": 56, "650 nm": 56}, "permittivity_at_633_nm": {"ε1": 4.1, "ε2": 28}, "dip_in_reflectance": {"wavelength_nm": 610, "reflectance_percent": 56}, "interband_ε2": {"0.5 eV": 89, "0.75 eV": 43, "1 eV": 33, "1.25 eV": 30, "1.5 eV": 28, "2 eV": 28, "3 eV": 28, "5 eV": 16}, "colour_CIELAB": {"L*": 80, "a*": -1, "b*": -2, "C*": 2}, "sunlight_absorbed_by_an_opaque_piece_percent": 35, "daylight_through_a_10_nm_film_percent": 14, "width_of_hyperbolic_range_eV": 0.0, "absorption_of_a_small_sphere_in_water_um2_per_um3": {"400 to 700 nm": 8.6, "700 to 1350 nm": 4.4}, "mean_interband_ε2_from_800_to_2500_nm": 39}, "structure": {"cell": {"a": 3.908, "b": 12.121, "c": 3.788}, "sites": [["Ta", "4i", 0, 0.3461, 0], ["Ru", "2a", 0, 0, 0], ["Ru", "2c", 0.5, 0, 0.5], ["Ru", "4j", 0, 0.1641, 0.5]], "relaxed_in": "r²SCAN", "starting_structure": "a calculated one from the Open Quantum Materials Database"}, "ground_state": {"method": "r²SCAN", "program": "dft", "energy_above_hull_meV_per_atom": 90, "magnetic_order": "none"}, "notes_on_the_results": {"notes": ["The free electrons' plasma energy is 6.36 eV (7.0 along a, 4.8 along b and 7.0 along c). The plasmon is given for light polarised along a, where the crystal conducts best. That polarisation's ε₁ first rises through zero at 1.86 eV, but with an ε₂ of 27 that is too damped to count as a plasmon. The lowest zero that is sharp, or has little loss, is the plasmon at 10.63 eV.", "For light polarised along a, the ε₂ of the transitions between bands is already over 1 at 0.3 eV, the lowest energy that is looked at, so no onset is given. A clear window, in which it stays under 1 just above the plasmon, is looked for only where the plasmon lies under 5 eV.", "At 633 nm, by axis, ε is 2.9 + 25i along a, 3.2 + 40i along b and 6.2 + 20i along c. Depending on the polarisation, it reflects 56% along a, 63% along b and 50% along c, a contrast of 14 points by the unrounded values.", "The absorption of a small sphere of it in water has no strong, clear peak between 0.5 and 5 eV, but rises to 32 μm² per μm³ by 5 eV. The sphere's plasmon needs ε₁ near −3.5 and a small ε₂.", "From 2.54 eV to 3.38 eV, ε₁ is negative for one polarisation and positive for another, and that is the widest of several such stretches. But to count as hyperbolic it has to be larger in size than ε₂ in both, and no such range is 0.05 eV wide. Within that stretch it comes nearest at 3.12 eV, where ε is −5.7 + 28i along a, −3.3 + 27i along b and 5.8 + 29i along c.", "The remaining notes are on the crystal's structure and ground state.", "Another structure of this formula, one from Alexandria in space group Pnma, lies 49 meV per atom below the crystal."]}, "run_times": {"this_property": ["r²SCAN single point with independent-particle optics (6 atoms, 672 k-points, 336-point k-mesh for the optics, 105 bands, k·p interpolation between the k-points): 47 s on 4 vCPUs (Intel Xeon)."]}}